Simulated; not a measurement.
{"formula": "Y5CTe4", "space_group": "I4", "property": "optical response and colour of a metal", "method": {"name": "r²SCAN+rVV10", "program": "dft", "known_error": "In our tests on 21 metals, its reflectance near 633 nm missed the measured one by 4 percentage points in the median, but by 19 to 28 in copper, TiN and AuAl₂, and in an earlier test by 38 in VN."}, "notes": ["The spectrum is that of independent particles, without local fields or spin–orbit coupling. The free electrons' damping isn't calculated, but taken as 0.1 eV. The transitions between bands are smeared by 0.1 eV, and their lifetimes, which would smooth peaks and dips, are left out.", "A reflectance is a flat surface's at normal incidence, and the colour is that of its mirror reflection in daylight. They and ε are means over polarisations. The film is free-standing and has that mean ε, and the sunlight is AM1.5G. The sphere is far smaller than the wavelength, and a value for a range is a mean over photon energy. The dip is the lowest clear local minimum from 390 to 750 nm, and its place is only rough.", "The lowest plasmon is taken as the first energy at which ε₁ rises through zero with an ε₂ under 2, or under 5 if that zero is sharp. The strongest peak of energy loss can lie far higher. Over 8 eV ε₁ often grazes zero, so the plasmon can be many eV wide, and another zero could have counted. Its energy hasn't been tested against measurement."], "values": {"unscreened_plasma_energy_of_free_electrons_eV": 3.35, "least_unscreened_plasma_energy_over_polarisations_eV": 3.02, "polarisation_of_plasmon_and_onset": "along c", "lowest_plasmon_eV": 15.53, "interband_onset_eV": null, "reflectance_percent": {"450 nm": 28, "550 nm": 23, "633 nm": 19, "650 nm": 18}, "permittivity_at_633_nm": {"ε1": 5.0, "ε2": 2.8}, "dip_in_reflectance": {"wavelength_nm": 720, "reflectance_percent": 16}, "interband_ε2": {"0.5 eV": 13, "0.75 eV": 7.7, "1 eV": 6.2, "1.25 eV": 4.7, "1.5 eV": 3.5, "2 eV": 2.7, "3 eV": 5.9, "5 eV": 10}, "colour_CIELAB": {"L*": 55, "a*": -4, "b*": -9, "C*": 10}, "sunlight_absorbed_by_an_opaque_piece_percent": 65, "daylight_through_a_10_nm_film_percent": 66, "width_of_hyperbolic_range_eV": 0.0, "absorption_of_a_small_sphere_in_water_um2_per_um3": {"400 to 700 nm": 8.4, "700 to 1350 nm": 17}, "mean_interband_ε2_from_800_to_2500_nm": 6.2}, "structure": {"cell": {"a": 9.431, "c": 5.989}, "sites": [["Y", "2a", 0, 0, 0], ["Y", "8c", 0.0901, 0.2454, 0.4601], ["C", "2a", 0, 0, 0.4366], ["Te", "8c", 0.0868, 0.3094, 0.9612]], "relaxed_in": "r²SCAN+rVV10", "starting_structure": "a calculated one from the Alexandria database"}, "ground_state": {"method": "r²SCAN+rVV10", "program": "dft", "energy_above_hull_meV_per_atom": 40, "magnetic_order": "none"}, "notes_on_the_results": {"notes": ["The free electrons' plasma energy is 3.35 eV (3.0 across c and 3.9 along c). The plasmon is given for light polarised along c, where the crystal conducts best. That polarisation's ε₁ first rises through zero at 1.53 eV, but with an ε₂ of 2.6 that is too damped to count as a plasmon. With such a loss a zero counts only if its width is under a fifth of its energy, and this one's width is 0.42 eV. The lowest zero that is sharp, or has little loss, is the plasmon at 15.53 eV.", "Up to 8 eV, the mean ε₂ of the transitions between bands has a local peak of 10 at 5.0 eV. For light polarised along c, the ε₂ of the transitions between bands is already over 1 at 0.3 eV, the lowest energy that is looked at, so no onset is given. A clear window, in which it stays under 1 just above the plasmon, is looked for only where the plasmon lies under 5 eV.", "At 633 nm, depending on the polarisation, it reflects 20% across c and 15% along c, a contrast of 5 points.", "Between 0.5 and 5 eV, a small sphere of it in water absorbs with its most prominent peak at 1.29 eV, where its cross-section for each volume is 26 μm² per μm³ and ε is −3.1 + 3.5i for the polarisation that absorbs most. By 5 eV that cross-section has risen further, to 35. The sphere's plasmon needs ε₁ near −3.5 and a small ε₂.", "From 1.35 eV to 1.52 eV, ε₁ is negative for one polarisation and positive for another, and that is the widest of several such stretches. But to count as hyperbolic it has to be larger in size than ε₂ in both, and no such range is 0.05 eV wide. Within that stretch it comes nearest at 1.45 eV, where ε is 1.4 + 4.5i across c and −0.95 + 2.9i along c."]}, "run_times": {"this_property": ["r²SCAN+rVV10 single point with independent-particle optics (10 atoms, 256 k-points, 128-point k-mesh for the optics, 163 bands, k·p interpolation between the k-points): 2.1 min on 4 vCPUs (AMD EPYC)."]}}